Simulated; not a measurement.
{"formula": "FeGa2Se4", "space_group": "I-4", "property": "orbital make-up of the electronic states", "method": {"name": "r²SCAN, with Löwdin's projections of the states", "program": "our DFT code", "known_error": "In our tests on 61 crystals, our DFT code and VASP agreed within 0.05 eV on a centre and 1 point on a share nine times in ten, but another choice of orbitals often changes a share by 10 to 60% of itself, and typically moves a centre by 0.1 eV, or by 0.3 for an early metal's d and 0.7 for a metal's p."}, "notes": ["Our DFT code projects the states on free atoms' orbitals, made orthogonal by Löwdin's method, and our own script averages over energy, so counts and shares are approximate.", "A shell's centre is the mean energy of the middle 80% of its filled states, over all its element's atoms, and its marks are the means around their 10% and 90% points. Its count includes its share of the bonds, so a formally empty shell has one too.", "Energies are from the valence-band top, and states are counted down to −12 eV, or −17 for Ga 4s, Ga 4p and Se 4p. A shell may have gaps between its marks, so its centre is a mean and needn't be a level. Weight in a distant band can pull a mark far out, and the centre too.", "The shares of the highest filled and the lowest empty state are means over any states that are degenerate with them. Those within 0.3 eV can differ, since a flatter band nearby can outweigh that state.", "The rest of the states lies in shells that aren't named, such as most elements' outer s, or in no orbital, as between the atoms. Most metals' empty p shells aren't projected on, so their neighbours' counts and shares take in part of that weight.", "These states are calculated without spin–orbit coupling, which would split Se 4p.", "The remaining notes are on the crystal's structure and ground state.", "r²SCAN can choose the wrong magnetic order, or give one to a crystal that really has none."], "caution": "The crystal's structure or ground state is in some doubt; see the notes after the results.", "structure": {"cell": {"a": 5.649, "c": 10.729}, "sites": [["Fe", "2a", 0, 0, 0], ["Ga", "2b", 0, 0, 0.5], ["Ga", "2c", 0, 0.5, 0.25], ["Se", "8g", 0.2454, 0.2602, 0.8691]], "relaxed_in": "r²SCAN", "starting_structure": "a calculated one from the Alexandria database"}, "values": {"filled_shells": {"Fe 3d": {"electrons_per_atom": 6.4, "centre_eV": -3.13, "lower_mark_eV": -4.7, "upper_mark_eV": -0.4}, "Ga 4s": {"electrons_per_atom": 1.0, "centre_eV": -7.8, "lower_mark_eV": -14.0, "upper_mark_eV": -4.8}, "Ga 4p": {"electrons_per_atom": 1.7, "centre_eV": null, "lower_mark_eV": null, "upper_mark_eV": -2.2}, "Se 4p": {"electrons_per_atom": 4.6, "centre_eV": -3.16, "lower_mark_eV": -6.0, "upper_mark_eV": -1.3}}, "shares_within_0.3_eV_of_the_valence_band_top_percent": {"Fe 3d": 82, "Se 4p": 10, "Ga 4p": 3, "Ga 4s": 2, "the rest": 3}, "shares_within_0.3_eV_of_the_conduction_band_bottom_percent": {"Fe 3d": 82, "Se 4p": 6, "Ga 4s": 4, "Ga 4p": 3, "the rest": 4}, "shares_of_the_highest_filled_state_percent": {"Fe 3d": 81, "Se 4p": 13, "Ga 4p": 4, "the rest": 2}, "shares_of_the_lowest_empty_state_percent": {"Fe 3d": 80, "Ga 4s": 7, "Se 4p": 5, "Ga 4p": 2, "the rest": 5}}, "ground_state": {"method": "r²SCAN", "program": "our DFT code", "energy_above_hull_meV_per_atom": 11, "magnetic_order": "antiferromagnetic"}, "notes_on_the_results": {"notes": ["Part of Ga 4p lies far down, among the s bands, which pull its lower mark down to −13.5 eV, and can pull its centre too, which comes out at −6.23 eV, so neither is given as a value.", "The remaining notes are on the crystal's structure and ground state.", "Another structure of this formula, one from the Materials Project in space group P-42m, lies 7 meV per atom below the crystal.", "Without a U, the gap in r²SCAN of a compound with moments on an open d shell can be several times too narrow."]}, "run_times": {"this_property": ["Our DFT code, r²SCAN single point with density of states (14 atoms, 90 k-points, 594-point k-mesh for the density of states, spin-polarised): 2.9 min on 16 vCPUs (AMD EPYC)."]}}